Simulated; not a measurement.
{"formula": "Ba4Ti3O10", "space_group": "Fmm2", "property": "point defect", "of": {"defect": "interstitial Ba"}, "method": {"name": "r²SCAN supercell at one k-point, searched from several starting structures in PBEsol, relaxed in VASP, given its energies by single points in our DFT code, corrected for its size, and set against HSE06's band edges", "program": "VASP 6.6.1 for the supercells' structures, with our DFT code for their energies, our DFT code for the band edges and the permittivity, and pydefect 0.10.1 for the correction", "known_error": "This sort of defect wasn't checked systematically, but donors' levels deeper than 0.1 eV were 0.4 eV from measured ones on average, and anion vacancies' 0.6 eV; formation energies were 0.5 eV off for Schottky and Frenkel pairs, nearly all in halides, and a like calculation of neutral oxygen vacancies was 0.8 eV off. All those tests but the oxygen vacancies' had VASP's energies for the supercells, and not our DFT code's. The cells weren't relaxed again in our DFT code, which would usually change the energies only slightly."}, "notes": ["Charges from +2 to 0 were calculated, in a supercell of 85 atoms whose images lie 9.0 Å apart. There, at one mean-value k-point, away from Γ, VASP relaxed six defect structures with PBEsol, and then, with r²SCAN, the best at each charge that the defect held. A relaxation stops, often at its first step in the second functional, once it is predicted to gain under 4 meV more in the first or 8 meV in the second, and that gain is counted. One that runs out of steps may have up to 50 meV left. The size correction (after Kumagai and Oba) uses a static permittivity of 29 to 44 by axis.", "Only its likeliest places were calculated, so a lower one may have been missed. Only the nearest neighbours are listed, so longer bonds may be left out. In such a compound of Ti, HSE06's gap may be too wide as well as too narrow, and the levels' depths err with it. The edges' error also passes into the formation energies of charged states, and of those with a shallow or localised carrier.", "The remaining notes are on the crystal's structure and ground state.", "The gap in r²SCAN is typically 20 to 30% too narrow, by our tests."], "caution": "Some of these results are doubtful; see the notes after them.", "values": {"host_band_gap_eV": 3.84, "stable_charges": [2, 1], "further_charges_may_be_stable": true, "transition_levels": [{"charges": "+2/+1", "above_valence_band_eV": null, "below_conduction_band_eV": null}], "formation_energy_with_fermi_level_at_valence_band_top_eV": {"+2": -1.35, "+1": null}, "formation_energy_with_fermi_level_in_mid_gap_eV": 2.49, "growth_for_these_energies": {"favours_the_defect": "most", "chemical_potentials_from_elements_at_0_K_eV": {"Ba": -0.55}, "in_equilibrium_with": ["solid Ba₂TiO₄ from the Materials Project", "solid BaTiO₃ from the Materials Project", "solid Ti₂O from the Materials Project"]}, "opposite_growth": {"chemical_potentials_from_elements_at_0_K_eV": {"Ba": -4.86}, "in_equilibrium_with": ["O₂ gas at 1000 K and 1 bar", "solid Ba₂TiO₄ from the Materials Project", "solid BaTiO₃ from the Materials Project"], "adds_to_formation_energy_eV": 4.31}, "unpaired_electrons": {"+2": 0, "+1": 1}}, "structure": {"cell": {"a": 5.701, "b": 29.168, "c": 5.722}, "sites": [["Ba", "8c", 0, 0.0677, 0], ["Ba", "8c", 0, 0.2016, 0.0016], ["Ti", "4a", 0, 0, 0.4855], ["Ti", "8c", 0, 0.1374, 0.4879], ["O", "8c", 0, 0.068, 0.5158], ["O", "8c", 0, 0.2036, 0.5152], ["O", "8d", 0.244, 0, 0.2691], ["O", "16e", 0.2446, 0.1369, 0.2669]], "relaxed_in": "r²SCAN", "starting_structure": "a calculated one from the Materials Project"}, "ground_state": {"method": "r²SCAN", "program": "our DFT code", "energy_above_hull_meV_per_atom": 3, "magnetic_order": "none"}, "notes_on_the_results": {"notes": ["Aligned by the mean electrostatic potential, HSE06's valence-band top lies 0.72 eV below r²SCAN's, and its conduction-band bottom 0.43 eV above r²SCAN's, whose gap is 2.69 eV with the supercell's settings. Unless it is said below, a deep level stays put while those edges move, so its depth changes by that edge's shift.", "The formation energies and levels are from single points in our DFT code with r²SCAN, at the same k-point, on the structures that VASP relaxed: the perfect cell's and the defect's at charges of +2 and +1, and also as the trapped electron distorts it. The elements' energies are our DFT code's too, as the chemical potentials are. The structures, the spins, the orbitals that decide which states count, the band masses and the relaxation that follows a capture are VASP's. So are r²SCAN's own gap and band edges above.", "It isn't known whether the defect can turn negative.", "At a charge of +2, it has 4 O at 2.51 Å and 4 Ba at 2.94 to 2.97 Å. At a charge of +1 the defect has the localised electron. 36% of its orbital is on one Ti, with 55% in all on four more Ti nearby. The first Ti's 6 bonds to O, of 1.89 to 2.16 Å, change by between −0.09 and +0.15 Å.", "These energies put the crystal 3 meV per atom above its competing phases of other formulas, which is within the functional's error, so it is taken as level with them, which narrows the chemical potentials' range or fixes them. From its element at 0 K, whatever else that would form, it costs 0.55 eV less.", "The following capture's numbers are only for information, and aren't settled, since the energy of one of its two charges isn't. At a charge of +1 the defect can capture a hole from the valence-band top, which frees 3.42 eV. The atoms then move, by 1.9 amu^½ Å in mass-weighted distance, and give 0.52 eV to phonons, so the emission peaks at 2.90 eV. Of that relaxation, 0.25 eV is the correction for the cell's size, mostly for the ions' polarisation beyond it. The motion and its forces are only those within the cell. By the forces that set off that motion, the phonons' mean energy is 58 meV, and so the Huang–Rhys factor is 9.0. That makes the band 0.41 eV wide at half its height in the cold, and 0.46 eV at 300 K. The two states' parabolas cross 4.0 eV up, which is the classical barrier to capture without light. Any error in HSE06's gap passes into these energies.", "At a charge of +1 the electron is loosely trapped. In our tests such ones came out up to 1.1 eV deeper than in HSE06, so that charge's energy and levels aren't settled. Whether a charge more negative than +1 is stable isn't known, since that turns on an energy that this method can't give.", "These numbers aren't settled, and are only for information. With the Fermi level at the valence-band top, the formation energy came out at 2.06 eV at a charge of +1 and 5.89 eV or less at 0. A bound isn't a run's energy, but that of the next charge with a weakly bound carrier added. A localised carrier's energy is from an orbital of the distorted cell without it, and moves with its band edge from r²SCAN to HSE06. Counted from the valence-band top, the runs put the level (+2/+1) at 3.42 eV.", "O₂ is taken as no richer than at 1000 K and 1 bar, and all else is at 0 K. With the Fermi level less than 0.68 eV above the valence-band top its energy is below zero, so it would form until it had pushed the Fermi level back."]}, "run_times": {"this_property": ["Our DFT code, r²SCAN single point, 5 runs: from 17 s (17 atoms, 40 k-points) to 1.9 min (86 atoms, 1 k-point, spin-polarised, charged cell) on 4 vCPUs, summing to 4.4 min.", "Our DFT code, HSE06 single point with band energies (17 atoms, 49 k-points, bands at 4 k-points): 2.2 min on 16 vCPUs (AMD EPYC).", "Our DFT code, r²SCAN single point with band energies, 2 runs (17 atoms, 81 k-points): 24 s (bands at 4 k-points) and 32 s (bands at 15 k-points) on 4 vCPUs.", "Our DFT code, r²SCAN DFPT Γ-point phonons, permittivity and Born charges with their ground state (17 atoms, 60 k-points, further k-points of its own for the field's response): 45 s on 16 vCPUs (AMD EPYC).", "pydefect, finite-size charge corrections, 11 runs: 2 to 5 s each on 4 vCPUs (AMD EPYC), summing to 31 s.", "Its runs, timed or not, include those on the perfect crystal, and any on an element, but not those behind its hull of competing phases."]}}